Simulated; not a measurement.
{"formula": "Sr4AlNbO8", "space_group": "P2_1/c", "property": "point defect", "of": {"defect": "Al on Nb's site"}, "method": {"name": "HSE06 supercell at one k-point, with the atoms held where r²SCAN left them after a search in PBEsol, and corrected for its size", "program": "VASP 6.6.1, with our DFT code for the band gap and the permittivities, and pydefect 0.10.1 for the correction"}, "notes": ["Charges from +2 to −2 were calculated, in a supercell of 112 atoms whose images lie 9.2 Å apart. There, at one mean-value k-point, away from Γ, VASP relaxed 19 defect structures with PBEsol, and then, with r²SCAN, the best at each charge that the defect held. A relaxation stops, often at its first step in the second functional, once it is predicted to gain under 4 meV more in the first or 8 meV in the second, and that gain is counted. One that runs out of steps may have up to 50 meV left. The size correction (after Kumagai and Oba) uses a static permittivity of 16 to 43 by axis.", "This Al has no valence electron left to give once the defect's charge is −2, so at 0 the further holes are on the host's atoms. Only the nearest neighbours are listed, so longer bonds may be left out.", "In such a compound of Nb, HSE06's gap may be too wide as well as too narrow, and the levels' depths err with it.", "The remaining notes are on the crystal's structure and ground state.", "In a wide-gap oxide of Ti, V, Nb, Ta, Mo or W, the gap in r²SCAN is typically 0 to 15% below the measured edge of absorption, by our tests."], "caution": "Some of these results are doubtful; see the notes after them.", "structure": {"cell": {"a": 7.175, "b": 5.821, "c": 19.715, "beta": 97.55}, "sites": [["Sr", "4e", 0.0019, 0.2499, 0.3651], ["Sr", "4e", 0.2115, 0.2205, 0.5463], ["Sr", "4e", 0.3611, 0.7162, 0.7906], ["Sr", "4e", 0.4738, 0.7516, 0.0966], ["Al", "4e", 0.2321, 0.7163, 0.4428], ["Nb", "4e", 0.1609, 0.2406, 0.7111], ["O", "4e", 0.0026, 0.5108, 0.7442], ["O", "4e", 0.049, 0.7099, 0.8747], ["O", "4e", 0.1604, 0.699, 0.0219], ["O", "4e", 0.2526, 0.0844, 0.9431], ["O", "4e", 0.2885, 0.0333, 0.1617], ["O", "4e", 0.2964, 0.5097, 0.1786], ["O", "4e", 0.3212, 0.2239, 0.2948], ["O", "4e", 0.439, 0.6589, 0.9216]], "relaxed_in": "r²SCAN", "starting_structure": "a calculated one from the Materials Project"}, "values": {"host_band_gap_eV": 4.61, "stable_charges": null, "transition_levels": [{"charges": "+1/0", "above_valence_band_eV": null, "below_conduction_band_eV": null}, {"charges": "0/-2", "above_valence_band_eV": 1.63, "below_conduction_band_eV": 2.98}]}, "ground_state": {"method": "r²SCAN", "program": "our DFT code", "energy_above_hull_meV_per_atom": 5, "magnetic_order": "none"}, "notes_on_the_results": {"notes": ["VASP then ran HSE06 on four of the defect's structures and on the perfect cell, with the atoms held. Those are the states that were stable in r²SCAN or might become so, and the hybrid hasn't tested any other charge. The valence-band top is the perfect cell's highest level, moved by r²SCAN's step from its k-point to the true top, and the gap of 4.6 eV is HSE06's by our DFT code.", "The study in r²SCAN has these doubts. At a charge of +1, but for the move of the valence-band top to HSE06's, holes are bound hardly more deeply than in the perfect crystal, if at all, and may lie on the host. So that charge isn't counted. Whether a charge more positive than 0 is stable isn't known, since that turns on an energy that this method can't give. The hybrid ran only on its structures, so a level beside a charge of +1 isn't settled here either.", "As the Fermi level rises through the gap, the defect's charge seems to go from +1 to 0, then −2. (+1/0) isn't settled, and came out 0.81 eV above the valence-band top and 3.80 eV below the conduction-band bottom. (0/−2) lies 1.63 eV above the valence-band top and 2.98 eV below the conduction-band bottom. It takes more than one electron at once (negative U), and there the charge −1 lies 0.25 eV higher.", "Counting from the valence-band top, the study from r²SCAN's energies, in the same gap, has (+1/0) at 0.95 eV; (0/−2) at 1.56 eV. Not all of that study's levels are settled.", "At a charge of −2, it has 6 O at 1.89 to 2.03 Å, where Nb had 6 O at 1.89 to 2.12 Å. At a charge of 0, it has 6 O at 1.83 to 2.02 Å, where Nb had 6 O at 1.89 to 2.12 Å, and lies 0.3 Å off the site, and one O atom has moved 0.9 Å off its site, and two O have formed a bond of 1.54 Å. At a charge of +1, with one unpaired electron and 70% of the atoms' spin on one O, it has 6 O at 1.81 to 1.96 Å, where Nb had 6 O at 1.89 to 2.12 Å, and lies 0.3 Å off the site, and one O atom has moved 0.9 Å off its site, and two O have formed a bond of 1.51 Å.", "At a charge of +1, HSE06 leaves a force of 0.9 eV/Å, net of any in the perfect cell, on an atom, so that state might gain up to some tenths of an eV by relaxing."], "on_the_method": {"known_error": "This sort of defect wasn't checked systematically, but donors' levels deeper than 0.1 eV were 0.3 eV from measured ones on average, and anion vacancies' 0.5 eV."}}, "run_times": {"this_property": ["Our DFT code, r²SCAN single point (56 atoms, 12 k-points): 9 s on 16 vCPUs (AMD EPYC).", "Our DFT code, HSE06 single point with band energies (56 atoms, 8 k-points, bands at 1 k-point): 3.5 min on 32 vCPUs (Intel Xeon).", "Our DFT code, r²SCAN single point with band energies (56 atoms, 24 k-points, bands at 4 k-points): 17 s on 16 vCPUs (AMD EPYC).", "Our DFT code, r²SCAN DFPT Γ-point phonons, permittivity and Born charges with their ground state (56 atoms, 12 k-points, further k-points of its own for the field's response): 4.1 min on 16 vCPUs (AMD EPYC).", "pydefect, finite-size charge corrections, 21 runs: 2 to 3 s each on 4 vCPUs, summing to 50 s.", "Its runs, timed or not, include those on the perfect crystal, and the semilocal search for the defect's structures."]}}